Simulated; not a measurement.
{"formula": "Co2AsP", "space_group": "P2_1/m", "property": "plasma frequency and Fermi velocity", "method": {"name": "r²SCAN", "program": "The DFT code and BoltzTraP2 26.3.1", "known_error": "In our tests on 28 metals, its plasma frequencies missed the measured ones by 13% in the median and were mostly too high, most of all in the magnets Fe and FeSn, at 1.7 and 2.6 times the measured."}, "notes": ["BoltzTraP2 interpolated the bands from 1460 irreducible k-points. The sums over the Fermi surface are at 300 K, without spin–orbit coupling. The plasma frequency is Drude's, unscreened. All electrons are taken to have one mean free path λ, which isn't calculated. Correlations that make electrons heavier are left out.", "These are the figures of the magnetic order that is given, and can change much with that order.", "The remaining notes are on the crystal's structure and ground state.", "r²SCAN puts the magnetic metals Cr, Fe and Co too low in energy beside many of their compounds, so one that has been made can seem unstable, most of all where that element is among its competing phases.", "r²SCAN can give a metal moments that are too large, or that the real one lacks, and can choose the wrong order."], "structure": {"cell": {"a": 5.1, "b": 3.355, "c": 5.745, "beta": 90.14}, "sites": [["Co", "2e", 0.0014, 0.25, 0.3126], ["Co", "2e", 0.4942, 0.25, 0.2245], ["As", "2e", 0.2022, 0.25, 0.9137], ["P", "2e", 0.6994, 0.25, 0.5801]], "relaxed_in": "r²SCAN", "starting_structure": "a calculated one from the Open Quantum Materials Database"}, "values": {"plasma_frequency_eV": 3.65, "rms_fermi_velocity_1e5_m_per_s": 4.54, "resistivity_times_mean_free_path_1e-16_ohm_m2": 17.6, "lowest_plasma_frequency_eV": 3.14, "highest_plasma_frequency_eV": 4.33, "resistivity_times_mean_free_path_along_best_axis_1e-16_ohm_m2": 12.7, "resistivity_times_mean_free_path_along_worst_axis_1e-16_ohm_m2": 23.2, "spin_polarisation_of_current_percent": 27}, "ground_state": {"method": "r²SCAN", "program": "dft", "energy_above_hull_meV_per_atom": 63, "magnetic_order": "ferromagnetic"}, "notes_on_the_results": {"notes": ["The plasma frequency is 4.33 eV along b, 3.38 at 6° from c and 3.14 at 6° from the normal to the bc plane, with a root mean square of 3.65.", "The resistivity times λ is 12.7 × 10⁻¹⁶ Ω m² along b, 20.6 at 3° from the normal to the ab plane and 23.2 at 3° from a, with a harmonic mean of 17.6.", "The mean plasma frequency is 2.90 eV for the majority spin and 2.21 eV for the minority spin, which add in squares. In these sums the two spins have 0.22 and 0.08 states per eV and atom, with root-mean-square velocities of 4.21 and 5.32 × 10⁵ m/s. With one relaxation time, the current's spin polarisation is 27%, in favour of the majority spin."]}, "run_times": {"this_property": ["r²SCAN single point with band energies, 6 runs (8 atoms, 840 k-points, spin-polarised): from 21 s (bands at 204 k-points) to 32 s (bands at 730 k-points) on 16 vCPUs (AMD EPYC), summing to 2.7 min.", "BoltzTraP2, band interpolation and Boltzmann transport, 3 runs (8 atoms, 10 bands): from 7 s (204 irreducible k-points) to 14 s (1,460 irreducible k-points) on 4 vCPUs (AMD EPYC), summing to 29 s.", "Together these used 45 vCPU-minutes."]}}